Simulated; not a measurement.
{"formula": "SbO(SO4)", "space_group": "P-1", "property": "relaxed structure and formation energy", "method": {"name": "r²SCAN", "program": "dft", "known_error": "On oxides and halides in our tests, it missed measured formation enthalpies by 0.07 eV per atom and volumes by 1% on average. Its competing phases and elements may have used any of our builds. Put on one zero, their energies agreed within 0.13 meV per atom in nine of ten, but about one magnetic run in fifty ended in another state."}, "notes": ["The values with spin–orbit coupling rest on a further run, with no atom moved. All the others leave it out.", "The hull is built from a list of measured and predicted phases of these elements, in the same method. Most of those were relaxed by a learned potential and then loosely by DFT, which in a few left the potential's cell as it was.", "A label such as Sb1 counts that element's sites, in the structure's order.", "The formation energy is relative to rhombohedral Sb, orthorhombic S₈ and O₂ molecules.", "Our list of phases has no other structure of this formula, so none was compared.", "The gap in r²SCAN is typically 20 to 30% too narrow, by our tests."], "caution": "Some of these results are doubtful; see the notes after them.", "structure": {"cell": {"a": 5.172, "b": 5.684, "c": 7.596, "alpha": 67.92, "beta": 70.12, "gamma": 87.89}, "sites": [["Sb", "1a", 0, 0, 0], ["Sb", "1b", 0, 0, 0.5], ["S", "2i", 0.4087, 0.6263, 0.2353], ["O", "2i", 0.0981, 0.9508, 0.758], ["O", "2i", 0.3073, 0.77, 0.0644], ["O", "2i", 0.2821, 0.3309, 0.8555], ["O", "2i", 0.3072, 0.7179, 0.4006], ["O", "2i", 0.3337, 0.3542, 0.3036]], "relaxed_in": "r²SCAN", "before_relaxation": {"source": "a calculated one from the Alexandria database", "space_group": "P-1", "cell": {"a": 5.294, "b": 5.772, "c": 7.654, "alpha": 68.84, "beta": 70.69, "gamma": 89.74}, "sites": [["Sb", "1a", 0, 0, 0], ["Sb", "1b", 0, 0, 0.5], ["S", "2i", 0.3976, 0.6373, 0.2377], ["O", "2i", 0.0923, 0.9436, 0.7591], ["O", "2i", 0.2936, 0.7646, 0.0688], ["O", "2i", 0.2985, 0.3234, 0.856], ["O", "2i", 0.3109, 0.7439, 0.3939], ["O", "2i", 0.3157, 0.3667, 0.3184]]}}, "values": {"formation_energy_eV_per_atom": -1.295, "energy_above_hull_meV_per_atom": 64, "cohesive_energy_eV_per_atom": 4.11, "band_gap_eV": 2.36, "gap_is_direct": false, "least_direct_gap_eV": 2.46, "density_g_per_cm3": 4.01, "volume_Å3_per_atom": 13.82, "magnetic_order": "none", "formation_energy_with_spin_orbit_eV_per_atom": -1.287, "band_gap_with_spin_orbit_eV": 2.34, "least_direct_gap_with_spin_orbit_eV": 2.45, "dimensions_of_bonding": 3, "is_polar": false, "nearest_neighbours_Å": {"S–O": 1.45, "Sb–O": 1.86}, "neighbours": {"Sb1": "6 O (2 at 1.86, 2 at 2.09 and 2 at 2.11 Å, the nearest two 180° apart)", "Sb2": "6 O (2 at 2.10, 2 at 2.35 and 2 at 2.36 Å)", "S": "4 O (1 at 1.45, 1 at 1.47 and 2 at 1.50 Å)", "O1": "2 Sb at 1.86 and 2.10 Å (147° apart)", "O2 and O3": "1 S at 1.50 Å and 1 Sb at 2.09 to 2.11 Å (S–O–Sb 133 to 142°)", "O4 and O5": "1 S at 1.45 to 1.47 Å and 1 Sb at 2.35 to 2.36 Å (S–O–Sb 140 to 149°)"}, "shortest_distances_of_other_pairs_Å": {"Sb–Sb": 3.8}, "lowest_mixture_of_other_formulas": [{"formula": "Sb2(SO4)3", "space_group": "P2_1/c", "share_of_atoms": 0.405, "formation_energy_eV_per_atom": -1.384, "structure_is_from": "OQMD"}, {"formula": "Sb2S6O21", "space_group": "P-1", "share_of_atoms": 0.345, "formation_energy_eV_per_atom": -1.288, "structure_is_from": "the Materials Project"}, {"formula": "Sb2O5", "space_group": "C2/c", "share_of_atoms": 0.25, "formation_energy_eV_per_atom": -1.415}], "energy_above_that_mixture_meV_per_atom": 64}, "notes_on_the_results": {"notes": ["DFT reaches this structure both by itself and after a learned potential has taken the relaxation's first steps. Its relaxation looked for no distortion of lower symmetry, except any that an order of spins or orbitals brings. A separate calculation of its harmonic phonons, in the same method, gave an imaginary mode. That may mean that the crystal would distort at 0 K. These values are for the structure as given.", "Through its 6 O, each Sb shares corners with 2 Sb (Sb–O–Sb 147°) and 4 S. Through its 4 O, S shares corners with 4 Sb.", "The relaxed crystal is itself among the listed phases, one from Alexandria.", "No moments survive from a start with parallel spins.", "The band gap is indirect, from a point near k = (0.04, 0.36, −0.29) to the zone-boundary point k = (0, 0.5, 0.5). At their nearest, the two edges' k-points lie 0.30 Å⁻¹ apart. The least direct gap lies at the zone-boundary point k = (0, 0.5, 0.5). Here k is in the reciprocal axes of the conventional cell."]}, "run_times": {"relaxation_and_ground_state": ["The learned potential PET-MAD, first guess at the structure, which DFT may not use (14 atoms): 18 s on 4 vCPUs (AMD EPYC).", "r²SCAN single point, 3 runs (14 atoms): from 6 s (36 k-points) to 20 s (48 k-points, spin-polarised) on 4 vCPUs (AMD EPYC), summing to 45 s.", "r²SCAN single point (14 atoms, 245 k-points): 13 s on 16 vCPUs (AMD EPYC).", "r²SCAN relaxation, 2 runs (14 atoms, 10 steps): 11 s (48 k-points) and 11 s (36 k-points) on 16 vCPUs (AMD EPYC).", "r²SCAN single point with band energies (14 atoms, 48 k-points, bands at 186 k-points): 10 s on 16 vCPUs (AMD EPYC).", "r²SCAN single point with band energies, 2 runs (14 atoms, 48 k-points): 9 s (bands at 15 k-points) and 11 s (bands at 46 k-points) on 4 vCPUs (AMD EPYC).", "r²SCAN+SOC single point with band energies (14 atoms, 36 k-points, bands at 13 k-points): 9 s on 16 vCPUs (AMD EPYC).", "Together these used 20 vCPU-minutes."]}}